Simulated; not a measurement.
{"formula": "(NH4)2Zn2P6O18·8H2O", "space_group": "P-1", "property": "orbital make-up of the electronic states", "method": {"name": "r²SCAN+rVV10, with Löwdin's projections of the states", "program": "our DFT code", "known_error": "In our tests on 61 crystals, our DFT code and VASP agreed within 0.05 eV on a centre and 1 point on a share nine times in ten, but another choice of orbitals often changes a share by 10 to 60% of itself, and typically moves a centre by 0.1 eV, or by 0.3 for an early metal's d and 0.7 for a metal's p."}, "notes": ["Our DFT code projects the states on free atoms' orbitals, made orthogonal by Löwdin's method, and our own script averages over energy, so counts and shares are approximate.", "A shell's centre is the mean energy of the middle 80% of its filled states, over all its element's atoms, and its marks are the means around their 10% and 90% points. Its count includes its share of the bonds, so a formally empty shell has one too.", "In our tests against measurement (in arXiv:1505.05245 and arXiv:2007.11150), r²SCAN put the d states of Zn and Cd 1.6 to 3.2 eV too high.", "Energies are from the valence-band top, and states are counted down to −12 eV, or −17 for Zn 3d. A shell may have gaps between its marks, so its centre is a mean and needn't be a level. Weight in a distant band can pull a mark far out, and the centre too.", "The shares of the highest filled and the lowest empty state are means over any states that are degenerate with them. Those within 0.3 eV can differ, since a flatter band nearby can outweigh that state.", "The remaining notes are on the crystal's structure and ground state.", "The gap in r²SCAN+rVV10 is typically 20 to 30% too narrow, by our tests."], "caution": "Some of these results are doubtful; see the notes after them.", "structure": {"cell": {"a": 7.231, "b": 8.606, "c": 10.27, "alpha": 71.25, "beta": 75.68, "gamma": 68.48}, "sites": [["N", "2i", 0.126, 0.2104, 0.5803], ["H", "2i", 0.0276, 0.7478, 0.3937], ["H", "2i", 0.1843, 0.3046, 0.5767], ["H", "2i", 0.1651, 0.1763, 0.4874], ["H", "2i", 0.1966, 0.6597, 0.0602], ["H", "2i", 0.1857, 0.1019, 0.6558], ["H", "2i", 0.2664, 0.5434, 0.3061], ["H", "2i", 0.3394, 0.8207, 0.8087], ["H", "2i", 0.3346, 0.771, 0.0427], ["H", "2i", 0.3785, 0.8436, 0.4375], ["H", "2i", 0.3817, 0.6809, 0.2619], ["H", "2i", 0.4291, 0.78, 0.5898], ["H", "2i", 0.4874, 0.1076, 0.2847], ["Zn", "1a", 0, 0, 0], ["Zn", "1h", 0.5, 0.5, 0.5], ["P", "2i", 0.0732, 0.5284, 0.7581], ["P", "2i", 0.137, 0.1137, 0.2245], ["P", "2i", 0.3031, 0.223, 0.9321], ["O", "2i", 0.0611, -0.0045, 0.1898], ["O", "2i", 0.0535, 0.7186, 0.7613], ["O", "2i", 0.1286, 0.4921, 0.2214], ["O", "2i", 0.1758, 0.4247, 0.8967], ["O", "2i", 0.2017, 0.1251, 0.8934], ["O", "2i", 0.2408, 0.0535, 0.349], ["O", "2i", 0.2202, 0.4852, 0.6343], ["O", "2i", 0.2342, 0.76, -0.0017], ["O", "2i", 0.287, 0.1871, 0.0963], ["O", "2i", 0.3209, 0.6069, 0.3435], ["O", "2i", 0.3898, 0.8718, 0.7133], ["O", "2i", 0.4623, 0.7464, 0.5005], ["O", "2i", 0.4815, 0.7993, 0.1256]], "relaxed_in": "r²SCAN+rVV10", "starting_structure": "a measured one from the Crystallography Open Database"}, "values": {"filled_shells": {"N 2p": {"electrons_per_atom": 4.2, "centre_eV": -6.7, "lower_mark_eV": -7.0, "upper_mark_eV": -4.8}, "H 1s": {"electrons_per_atom": 0.4, "centre_eV": -6.73, "lower_mark_eV": -7.4, "upper_mark_eV": -4.6}, "Zn 3d": {"electrons_per_atom": 10.0, "centre_eV": -3.12, "lower_mark_eV": -4.8, "upper_mark_eV": -1.0}, "P 3p": {"electrons_per_atom": 1.1, "centre_eV": -5.63, "lower_mark_eV": -10.0, "upper_mark_eV": -1.8}, "O 2p": {"electrons_per_atom": 5.0, "centre_eV": -3.11, "lower_mark_eV": -7.2, "upper_mark_eV": -0.7}}, "shares_within_0.3_eV_of_the_valence_band_top_percent": {"O 2p": 79, "Zn 3d": 18, "P 3p": 1, "the rest": 2}, "shares_within_0.3_eV_of_the_conduction_band_bottom_percent": {"H 1s": 34, "O 2p": 3, "P 3p": 1, "the rest": 62}, "shares_of_the_highest_filled_state_percent": {"O 2p": 81, "Zn 3d": 16, "the rest": 2}, "shares_of_the_lowest_empty_state_percent": {"H 1s": 34, "O 2p": 2, "the rest": 63}}, "ground_state": {"method": "r²SCAN+rVV10", "program": "our DFT code", "energy_above_hull_meV_per_atom": 23, "magnetic_order": "none"}, "notes_on_the_results": {"notes": ["What a shell has below the lowest energy that is counted, as in the 2s bands of N, O and F, is left out, so its count can be short. That limit may run through a band here, so the marks and centres of P 3p may depend on it.", "The rest of the states lies in shells that aren't named, such as most elements' outer s, or in no orbital, as between the atoms. At the conduction-band bottom it is so large that the named shells are a poor description. Most metals' empty p shells aren't projected on, so their neighbours' counts and shares take in part of that weight."]}, "run_times": {"this_property": ["Our DFT code, r²SCAN+rVV10 single point with density of states (60 atoms, 48 k-points, 378-point k-mesh for the density of states): 2.0 min on 16 vCPUs (AMD EPYC)."]}}